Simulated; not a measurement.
{"formula": "MgV2O2F8", "space_group": "C2/m", "property": "band gap under pressure", "method": {"name": "r²SCAN+rVV10, from cells of slightly less and more volume with the shape and atoms relaxed, at 0 K", "program": "dft", "known_error": "In our tests of r²SCAN on nine mostly stiff crystals without moments, the gap's dE/d ln V was on average 1.0 eV from the measured one and its dE/dP 7 meV per GPa, though a soft crystal's error per GPa can be many times that."}, "notes": ["Its molecules, chains or layers are only weakly bound to one another, so the modulus, and any slope per GPa, is rough.", "The remaining notes are on the crystal's structure and ground state.", "In our tests on thirteen oxides of pentavalent V, the gap in r²SCAN was from 13% narrower than the measured one to 30% wider, and more often wider."], "caution": "Some of these results are doubtful; see the notes after them.", "structure": {"cell": {"a": 8.445, "b": 6.393, "c": 7.465, "beta": 117.15}, "sites": [["Mg", "2a", 0, 0, 0], ["V", "4i", 0.3114, 0, 0.7783], ["O", "4i", 0.2315, 0, 0.5455], ["F", "4i", 0.1139, 0, 0.8197], ["F", "4i", 0.452, 0, 0.138], ["F", "8j", 0.1686, 0.2191, 0.1657]], "relaxed_in": "r²SCAN+rVV10", "starting_structure": "a guess, made by putting other elements into another crystal's structure, and relaxing or resizing it with learned potentials"}, "values": {"gap_slope_with_pressure_meV_per_GPa": -31.3, "gap_slope_with_log_volume_eV": 0.69, "least_direct_gap_slope_with_log_volume_eV": 0.73, "hydrostatic_bulk_modulus_GPa": 22.0}, "ground_state": {"method": "r²SCAN+rVV10", "program": "dft", "energy_above_hull_meV_per_atom": 0, "band_gap_eV": 3.77, "magnetic_order": "none"}, "notes_on_the_results": {"notes": ["With 2% less and more volume (steps of 0.02 in ln V), and the shape and atoms relaxed, the pressure changes by +0.49 and −0.39 GPa, which is a bulk modulus of 22.0 GPa. Each 1% of volume changes a by 0.24%, b by 0.10% and c by 0.76%, and the angles too.", "The r²SCAN+rVV10 gap changes by −14 meV when squeezed and by +13 meV when stretched, so dE/d ln V is 0.69 eV and dE/dP is −31.3 meV per GPa.", "The least direct gap changes by −14 meV when squeezed and by +15 meV when stretched, so its dE/d ln V is 0.73 eV and its dE/dP is −33.4 meV per GPa.", "A slope of under 1 eV in the volume is within the method's error, so even its sign is unsure."]}, "run_times": {"this_property": ["r²SCAN+rVV10 relaxation in a fixed cell, 9 runs (13 atoms, 245 k-points): from 8 s (1 step) to 23 s (6 steps) on 16 vCPUs (AMD EPYC), summing to 2.3 min.", "r²SCAN+rVV10 single point with band energies, 3 runs (13 atoms, 60 k-points): from 5 s (bands at 67 k-points) to 6 s (bands at 68 k-points) on 16 vCPUs (AMD EPYC), summing to 17 s.", "Together these used 42 vCPU-minutes."]}}